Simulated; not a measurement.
{"formula": "BaAuAl2Ge", "space_group": "I4mm", "property": "Mössbauer parameters", "of": {"nucleus": "197Au"}, "method": {"name": "r²SCAN", "program": "dft", "known_error": "Those of linear gold(I) were 11 to 38% too small, and those of square-planar gold(III) up to 1.9 mm/s off, most of all where the measured one is near zero."}, "notes": ["Spin–orbit coupling is left out, which can move the gradients at and beside Au. In our tests it moved some heavy elements' by next to nothing, and Bi's in Bi₂Se₃ by over half.", "The line was fitted to shifts from −1.47 to +2.45 mm/s, so one outside that range may be further off."], "values": {"sites": {"Au": {"isomer_shift_mm_per_s": null, "quadrupole_splitting_mm_per_s": 0.48, "Vzz_1e21_V_per_m2": 4.52, "asymmetry": 0, "Vzz_axis": "along c (towards a neighbouring Ge)"}}}, "structure": {"cell": {"a": 4.445, "c": 11.378}, "sites": [["Ba", "2a", 0, 0, 0], ["Au", "2a", 0, 0, 0.3586], ["Al", "4b", 0, 0.5, 0.2466], ["Ge", "2a", 0, 0, 0.6061]], "relaxed_in": "r²SCAN", "starting_structure": "a calculated one from the Open Quantum Materials Database"}, "ground_state": {"method": "r²SCAN", "program": "dft", "energy_above_hull_meV_per_atom": 0, "magnetic_order": "none"}, "notes_on_the_results": {"notes": ["The parameters are for atoms at rest. Velocities are for the γ ray of 77.3 keV. The splitting has the sign of eQVzz, for the ground level's tabulated quadrupole moment Q of +547 mb (Stone, IAEA, INDC(NDS)-0833, 2021).", "At Au the isomer shift comes out as +4.63 mm/s.", "By Löwdin's projections in the DFT code, Au's d orbitals hold 9.55 electrons, and dxy + dx²−y² − (dxz + dyz)/2 − dz² is −0.02, with z along the axis of Vzz. These counts move charge from anions to cations, so they compare only between sites with like neighbours, and to about 0.03 electron. A positive imbalance makes Vzz more positive, but uneven p orbitals, which aren't counted, often outweigh it.", "The isomer shift is against a source in Pt, from the density at the nucleus by a straight line that is fitted to the measured shifts of 12 sites. It misses those by nearly a fifth of their range, so the shift isn't given as a value."]}, "run_times": {"this_property": ["r²SCAN single point with electric field gradients (5 atoms, 3,888 k-points): 90 s on 4 vCPUs (Intel Xeon).", "r²SCAN single point with electric field gradients on a coarser k-mesh as a check (5 atoms, 1,600 k-points): 22 s on 4 vCPUs (Intel Xeon).", "r²SCAN single point (5 atoms, 864 k-points): 19 s on 4 vCPUs (AMD EPYC).", "Together these used 8.7 vCPU-minutes."]}}